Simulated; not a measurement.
{"formula": "La2MgPtO6", "space_group": "P2_1/c", "property": "surface energy and band edges", "of": {"face": "(1 1 1)", "termination": "O, with 3 O at 0.43 Å beneath it as cut"}, "method": {"name": "r²SCAN on a slab, with HSE06 for the band edges that are marked so", "program": "dft", "known_error": "In our tests on ten faces, ionisation energies were on average 0.4 eV off in HSE06 and 0.8 in r²SCAN, and up to 1.1 and 1.7 too low (MgO), and seven faces' affinities 0.3 and 0.4 eV off on average, and up to 0.9 and 1.2; the surface energy is untested."}, "notes": ["The band edges are the crystal's own, and leave out the face's states in the gap.", "The cut isn't flat, but goes round some atoms.", "The cut breaks 13.5 La–O (2.41 to 2.80 Å), 6.7 Mg–O (2.05 to 2.06 Å) and 2.2 Pt–O (2.02 Å) bonds per nm², for the two new faces together.", "The slab is bare and stoichiometric. A learned potential (PET-OMat) chose its cut and starting positions, from which r²SCAN relaxed it, with its middle held. A reconstruction may have been missed.", "The values leave out spin–orbit coupling.", "The remaining notes are on the crystal's structure and ground state.", "In our tests on compounds of Rh, Ir, Pd, Pt or Au with oxygen or a halogen, the gap in r²SCAN was typically 30 to 50% narrower than HSE06's, which may itself be too wide."], "structure": {"cell": {"a": 5.589, "b": 5.642, "c": 9.692, "beta": 125.23}, "sites": [["La", "4e", 0.2589, 0.0414, 0.7498], ["Mg", "2a", 0, 0, 0], ["Pt", "2d", 0.5, 0, 0.5], ["O", "4e", 0.1695, 0.0187, 0.2519], ["O", "4e", 0.2567, 0.7087, 0.0443], ["O", "4e", 0.3372, 0.2129, 0.0446]], "relaxed_in": "r²SCAN", "starting_structure": "a calculated one from the Open Quantum Materials Database", "slab": {"atoms": 120, "thickness_A": 16.8, "surface_cell": {"a": 7.94, "b": 11.21, "gamma": 90.4}}}, "values": {"surface_energy_J_per_m2": 1.59, "ionisation_energy_eV": 5.51, "electron_affinity_eV": 2.91, "ionisation_energy_hse06_eV": 6.33, "electron_affinity_hse06_eV": 2.43, "gap_at_face_eV": 0.55, "filled_surface_states_above_valence_top_eV": 0.36, "empty_surface_states_below_conduction_bottom_eV": 1.69, "tensile_surface_stress_averaged_over_directions_N_per_m": 0.8, "outer_atoms_move_out_from_slab_middle_A": {"O": -0.19}}, "ground_state": {"method": "r²SCAN", "program": "dft", "energy_above_hull_meV_per_atom": 0, "magnetic_order": "none"}, "notes_on_the_results": {"notes": ["Another cut of this face gives 1.52 J/m²."]}, "run_times": {"this_property": ["The learned potential PET-OMat, first guess at the structure, which DFT may not use (20 atoms): 8 s on 4 vCPUs (Intel Xeon).", "The learned potential PET-OMat, screening and relaxations of candidate slabs, 3 runs (at most 128 atoms): from 90 s (1 face) to 7.6 min (14 faces) on 16 vCPUs, summing to 11 min.", "r²SCAN relaxation in a fixed cell, 8 runs (cell with vacuum): from 36 s (40 atoms, 9 k-points, 7 steps) to 1.8 min (120 atoms, 6 k-points, 8 steps) on 16 vCPUs (AMD EPYC), summing to 8.7 min.", "r²SCAN single point, 19 runs: from 14 s (20 atoms, 144 k-points) to 12 min (120 atoms, 50 k-points, cell with vacuum) on 16 vCPUs (AMD EPYC), summing to 34 min.", "r²SCAN single point, 3 runs: from 23 s (20 atoms, 4×4×4 k-mesh) to 61 s (40 atoms, 9 k-points, cell with vacuum) on 4 vCPUs (AMD EPYC), summing to 2.1 min.", "r²SCAN single point with band energies, 4 runs (cell with vacuum): from 89 s (60 atoms, 16 k-points, bands at 28 k-points) to 3.4 min (120 atoms, 12 k-points, bands at 17 k-points) on 16 vCPUs (AMD EPYC), summing to 9.9 min.", "r²SCAN single point with band energies, 2 runs (20 atoms, bands at 1 k-point): 12 s (36 k-points) and 15 s (32 k-points) on 4 vCPUs (AMD EPYC).", "HSE06 single point with band energies (20 atoms, 32 k-points, bands at 1 k-point): 24 s on 16 vCPUs (AMD EPYC).", "HSE06 single point, 2 runs (80 atoms, 6 k-points, cell with vacuum): 2.6 to 2.9 h each on 32 vCPUs (AMD EPYC).", "HSE06 single point, 2 runs (40 atoms, 9 k-points, cell with vacuum): 11 to 25 min each on 16 vCPUs (AMD EPYC).", "Together these used 203 vCPU-hours.", "These runs were for 6 cuts of its faces together."]}}